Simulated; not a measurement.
{"formula": "PbTe", "space_group": "Fm-3m", "property": "the optical frequencies, with the atoms that move in each", "method": {"name": "lattice dynamics at Γ, starting from the crystal as relaxed in B3LYP", "program": "our DFT code", "run_in": "B3LYP", "as_run": ["Our DFT code calculated the vibrations at Γ by perturbation theory in B3LYP, for the relaxed crystal."], "by_quantity": ["highest phonon at Γ without LO–TO splitting: B3LYP; negative for an imaginary frequency, so the structure is unstable in this method"], "in_general": "The harmonic frequencies at the zone centre of the primitive cell are calculated in the ground state's own method and magnetic order, for a metal or an insulator. They leave out the longitudinal shift, anharmonicity and the rest of the zone, so they can't show that a crystal is stable. Against 15 or more crystals' measurements, r²SCAN's and HSE06's highest frequency was typically 2 or 3% off, more if soft. Our DFT code gives the force constants, or VASP the forces on displaced atoms, from which our own scripts take them. The scripts impose the crystal's symmetry and the acoustic sum rule, and find the modes.", "caveats": ["An imaginary frequency means that in B3LYP the crystal would distort along that vibration."]}, "notes": ["Our DFT code calculated the vibrations at Γ by perturbation theory in B3LYP, for the relaxed crystal."], "caution": "Some of these results are doubtful; see the notes after them.", "structure": {"cell": {"a": 6.667}, "sites": [["Pb", "4a", 0, 0, 0], ["Te", "4b", 0.5, 0.5, 0.5]], "relaxed_in": "B3LYP", "starting_structure": "a measured one from the Crystallography Open Database"}, "values": {"lowest_optical_vibration_at_Γ_in_cm⁻¹": -47, "highest_vibration_at_Γ_without_the_longitudinal_shift_in_cm⁻¹": -47}, "notes_on_the_results": {"notes": ["Optical vibrations at Γ in cm⁻¹: 47i (×3). Its kinetic energy is 62% Te and 38% Pb. In a polar crystal these are the transverse frequencies.", "An imaginary frequency means that in B3LYP the crystal would distort along that vibration. Moving the atoms along the vibration at 47i cm⁻¹ would lower the space group to I4mm, R3m or Imm2, or further, depending on how its components are combined.", "With an imaginary vibration, no element's frequency in step with its copies is given, nor the root mean square of all."]}, "run_times": {"this_calculation": ["Our DFT code, B3LYP DFPT Γ-point phonons with their ground state (2 atoms, 7×7×7 k-mesh): 55 s on 16 vCPUs (Intel Xeon)."]}}